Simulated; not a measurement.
{"formula": "PdSbTe4", "space_group": "P2/m", "property": "optical response and colour of a metal", "method": {"name": "r²SCAN+rVV10", "program": "dft", "known_error": "In our tests on 21 metals, its reflectance near 633 nm missed the measured one by 4 percentage points in the median, but by 19 to 28 in copper, TiN and AuAl₂, and in an earlier test by 38 in VN."}, "notes": ["The spectrum is that of independent particles, without local fields or spin–orbit coupling. The free electrons' damping isn't calculated, but taken as 0.1 eV. The transitions between bands are smeared by 0.1 eV, and their lifetimes, which would smooth peaks and dips, are left out.", "A reflectance is a flat surface's at normal incidence, and the colour is that of its mirror reflection in daylight. They and ε are means over polarisations. The film is free-standing and has that mean ε, and the sunlight is AM1.5G. The sphere is far smaller than the wavelength, and a value for a range is a mean over photon energy.", "Local fields would change ε most for light polarised perpendicular to its layers.", "The lowest plasmon is taken as the first energy at which ε₁ rises through zero with an ε₂ under 2, or under 5 if that zero is sharp. The strongest peak of energy loss can lie far higher. Over 8 eV ε₁ often grazes zero, so the plasmon can be many eV wide, and another zero could have counted. Its energy hasn't been tested against measurement."], "structure": {"cell": {"a": 5.549, "b": 4.135, "c": 7.256, "beta": 91.07}, "sites": [["Pd", "1a", 0, 0, 0], ["Sb", "1f", 0, 0.5, 0.5], ["Te", "2m", 0.3017, 0, 0.3111], ["Te", "2n", 0.2655, 0.5, 0.8632]], "relaxed_in": "r²SCAN+rVV10", "starting_structure": "a calculated one from the Alexandria database"}, "values": {"unscreened_plasma_energy_of_free_electrons_eV": 5.12, "least_unscreened_plasma_energy_over_polarisations_eV": 4.7, "polarisation_of_plasmon_and_onset": "in the direction in which the crystal conducts best", "lowest_plasmon_eV": 17.25, "interband_onset_eV": null, "reflectance_percent": {"450 nm": 67, "550 nm": 73, "633 nm": 78, "650 nm": 78}, "permittivity_at_633_nm": {"ε1": -21, "ε2": 18}, "interband_ε2": {"0.5 eV": 105, "0.75 eV": 71, "1 eV": 60, "1.25 eV": 55, "1.5 eV": 38, "2 eV": 16, "3 eV": 8.2, "5 eV": 3.3}, "plasmonic_quality_−ε1/ε2_at_633_nm": 1.2, "colour_CIELAB": {"L*": 89, "a*": 1, "b*": 5, "C*": 6}, "sunlight_absorbed_by_an_opaque_piece_percent": 25, "daylight_through_a_10_nm_film_percent": 24, "width_of_hyperbolic_range_eV": 0.0, "absorption_of_a_small_sphere_in_water_um2_per_um3": {"400 to 700 nm": 17, "700 to 1350 nm": 2.5}, "mean_interband_ε2_from_800_to_2500_nm": 63}, "ground_state": {"method": "r²SCAN+rVV10", "program": "dft", "energy_above_hull_meV_per_atom": 49, "magnetic_order": "none"}, "notes_on_the_results": {"notes": ["The free electrons' plasma energy is 5.12 eV (5.7 at 40° from a, 4.9 along b and 4.7 at 39° from c). The plasmon is given for light polarised in the direction in which the crystal conducts best. That polarisation's ε₁ first rises through zero at 5.57 eV, but with an ε₂ of 3.1 that is too damped to count as a plasmon. With such a loss a zero counts only if its width is under a fifth of its energy, and this one's width is 2.25 eV. The lowest zero that is sharp, or has little loss, is the plasmon at 17.25 eV.", "For light polarised in the direction in which the crystal conducts best, the ε₂ of the transitions between bands is already over 1 at 0.3 eV, the lowest energy that is looked at, so no onset is given. A clear window, in which it stays under 1 just above the plasmon, is looked for only where the plasmon lies under 5 eV.", "At 633 nm, depending on the polarisation, the reflectance runs from 76 to 81%, a contrast of 5 points.", "The absorption of a small sphere of it in water has no strong, clear peak between 0.5 and 5 eV, but rises to 130 μm² per μm³ by 5 eV. The sphere's plasmon needs ε₁ near −3.5 and a small ε₂.", "From 5.53 eV to 7.14 eV, ε₁ is negative for one polarisation and positive for another, and that is the widest of several such stretches. But to count as hyperbolic it has to be larger in size than ε₂ in both, and no such range is 0.05 eV wide. Within that stretch it comes nearest at 6.15 eV, where ε is −1.1 + 3.2i at 24° from a and 1.3 + 3.7i along b."]}, "run_times": {"this_property": ["r²SCAN+rVV10 single point with independent-particle optics (6 atoms, 336 k-points, 84-point k-mesh for the optics, 102 bands, k·p interpolation between the k-points): 90 s on 4 vCPUs (AMD EPYC)."]}}